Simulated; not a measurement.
{"formula": "TiN", "space_group": "Fm-3m", "property": "relaxed structure and ground state", "method": {"name": "BEEF-vdW", "program": "VASP 6.6.1", "in_general": "The crystal is relaxed with density functional theory in VASP, a plane-wave PAW code, using BEEF-vdW, a nonlocal van der Waals functional that was trained on molecules, solids and surfaces, with spin. DFT starts from a learned potential's guess (PET-MAD or PET-OMat) where that lies near the starting structure, and from the starting structure too where the guess goes far. A few collinear magnetic orders are tried wherever a moment survives, and the relaxation keeps the starting symmetry unless such an order lowers it. All this is at 0 K, for perfectly ordered crystals, without zero-point energy, spin–orbit coupling or a Hubbard U. VASP gives the energies, forces and stresses, and our own optimiser moves the atoms and the cell, with the stress corrected for the finite cutoff."}, "values": {"volume_Å3_per_atom": 9.61, "density_g_per_cm3": 5.35, "formation_energy_eV_per_atom": -1.641, "band_gap_eV": 0.0, "magnetic_order": "none"}, "structure": {"cell": {"a": 4.251}, "sites": [["Ti", "4a", 0, 0, 0], ["N", "4b", 0.5, 0.5, 0.5]], "relaxed_in": "BEEF-vdW", "starting_structure": "a measured one from the Crystallography Open Database", "before_relaxation": {"space_group": "Fm-3m", "cell": {"a": 4.238}, "sites": [["Ti", "4a", 0, 0, 0], ["N", "4b", 0.5, 0.5, 0.5]]}}, "measured": ["Measured at an unlisted temperature: a = 4.238 Å (Acta Chemica Scandinavica, 1954; COD 1100036). The relaxed volume is 0.9% larger."], "notes_on_the_results": {"notes": ["Relaxed TiN: space group Fm-3m, 2 atoms in the primitive cell, 9.61 Å³ per atom, 5.35 g/cm³", "Neighbours: Ti has 6 N at 2.13 Å and 12 Ti at 3.01 Å [TiN₆ octahedron]. N has 6 Ti at 2.13 Å.", "Formation energy: −1.641 eV per atom, from hcp Ti (space group P6_3/mmc) and N₂ molecules.", "Magnetism: no moments. No lower state came from starting with parallel spins.", "Band gap (BEEF-vdW): none, so it is a metal. The density of states at the Fermi level, averaged over about 0.1 eV, is 0.44 per eV per atom."]}, "run_times": {"this_calculation": ["VASP, BEEF-vdW single point, 3 runs (2 atoms, light settings): from 14 s (2,000 k-points) to 19 s (6×6×6 k-mesh, spin-polarised) on 16 vCPUs (AMD EPYC), summing to 49 s.", "The learned potential PET-OMat, finite-difference Hessian to precondition DFT's relaxation, 2 runs (2 atoms): 5 to 6 s each on 4 vCPUs (Intel Xeon).", "VASP, BEEF-vdW relaxation, 2 runs (2 atoms, 3 steps): 44 s (13×13×13 k-mesh) and 61 s (18×18×18 k-mesh) on 16 vCPUs.", "VASP, BEEF-vdW single point with band energies (2 atoms, 13×13×13 k-mesh, bands at 182 k-points): 31 s on 16 vCPUs (AMD EPYC).", "Together these used 50 vCPU-minutes."]}}